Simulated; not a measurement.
{"formula": "Ca4PtO6", "space_group": "R-3c", "property": "elastic stiffness", "method": {"name": "r²SCAN, from the stresses under strains of about 1% with the atoms relaxed, at 0 K", "program": "dft", "known_error": "In our tests of r²SCAN on semiconductors and insulators without moments, the bulk modulus was typically 6% from the measured one (167 crystals), and the shear modulus 4%, mostly too high (57)."}, "notes": ["The constants are the independent ones, in Voigt's notation, with x along a and y in the plane of a and b.", "The first three moduli are a polycrystal's, as Hill's means of Reuss's and Voigt's bounds, and they give the sound speeds and the Debye temperature. The hydrostatic bulk modulus is a single crystal's, in the limit of zero pressure. The minimum conductivity is Cahill's estimate of what vibrations alone would carry in the same solid fully disordered, at high temperature, and isn't the crystal's.", "An elastically stable crystal can still have unstable vibrations.", "The values leave out spin–orbit coupling.", "The remaining notes are on the crystal's structure and ground state.", "In our tests on compounds of Rh, Ir, Pd, Pt or Au with oxygen or a halogen, the gap in r²SCAN was typically 30 to 50% narrower than HSE06's, which may itself be too wide."], "structure": {"cell": {"a": 9.317, "c": 11.209}, "sites": [["Ca", "6a", 0, 0, 0.25], ["Ca", "18e", 0.3635, 0, 0.25], ["Pt", "6b", 0, 0, 0], ["O", "36f", 0.0334, 0.1923, 0.3951]], "relaxed_in": "r²SCAN", "starting_structure": "a measured one from the Crystallography Open Database"}, "values": {"bulk_modulus_GPa": 120, "shear_modulus_GPa": 56.0, "young_modulus_GPa": 145, "poisson_ratio": 0.3, "elastically_stable": true, "elastic_constants_GPa": {"C11": 170, "C12": 88.3, "C13": 79.8, "C33": 258, "C44": 72.3, "C14": 15.7}, "density_g_per_cm3": 5.34, "hydrostatic_bulk_modulus_GPa": 118, "bulk_modulus_bounds_GPa": [118, 122], "shear_modulus_bounds_GPa": [51.6, 60.5], "universal_anisotropy_index": 0.89, "bulk_over_shear_modulus": 2.14, "young_moduli_along_x_y_z_GPa": [111, 111, 208], "linear_compressibilities_along_x_y_z_per_TPa": [3.3, 3.3, 1.84], "longitudinal_sound_speed_km_per_s": 6.04, "transverse_sound_speed_km_per_s": 3.24, "mean_sound_speed_km_per_s": 3.62, "debye_temperature_K": 461, "minimum_lattice_thermal_conductivity_W_per_m_K": 1.3}, "ground_state": {"method": "r²SCAN", "program": "dft", "energy_above_hull_meV_per_atom": 5, "magnetic_order": "none"}, "run_times": {"this_property": ["r²SCAN relaxation in a fixed cell for the elastic constants, 5 runs (22 atoms, 80 k-points): from 7 s (1 step) to 20 s (4 steps) on 16 vCPUs (AMD EPYC), summing to 68 s."]}}